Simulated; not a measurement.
{"formula": "Ba8In3", "space_group": "Pm-3m", "property": "plasma frequency and Fermi velocity", "method": {"name": "r²SCAN", "program": "The DFT code and BoltzTraP2 26.3.1", "known_error": "In our tests on 28 metals, its plasma frequencies missed the measured ones by 13% in the median and were mostly too high, most of all in the magnets Fe and FeSn, at 1.7 and 2.6 times the measured."}, "notes": ["BoltzTraP2 interpolated the bands from 110 irreducible k-points. The sums over the Fermi surface are at 300 K, without spin–orbit coupling. The plasma frequency is Drude's, unscreened. All electrons are taken to have one mean free path λ, which isn't calculated. Correlations that make electrons heavier are left out."], "structure": {"cell": {"a": 8.453}, "sites": [["Ba", "8g", 0.2567, 0.2567, 0.2567], ["In", "3c", 0, 0.5, 0.5]], "relaxed_in": "r²SCAN", "starting_structure": "a calculated one from the Alexandria database"}, "values": {"plasma_frequency_eV": 1.48, "rms_fermi_velocity_1e5_m_per_s": 2.77, "resistivity_times_mean_free_path_1e-16_ohm_m2": 68.1}, "ground_state": {"method": "r²SCAN", "program": "dft", "energy_above_hull_meV_per_atom": 87, "magnetic_order": "none"}, "notes_on_the_results": {"notes": ["On their own k-mesh, these sums have 0.60 states per eV and atom at the Fermi level.", "The remaining notes are on the crystal's structure and ground state.", "Another structure of this formula, one built by analogy with a form of Ca₈In₃, in space group P-1, lies 79 meV per atom below the crystal."]}, "run_times": {"this_property": ["r²SCAN single point with band energies (11 atoms, 5×5×5 k-mesh, bands at 14 k-points): 25 s on 4 vCPUs (Intel Xeon).", "r²SCAN single point with band energies, 6 runs (11 atoms, 5×5×5 k-mesh): from 8 s (bands at 56 k-points) to 64 s (bands at 320 k-points) on 16 vCPUs, summing to 3.4 min.", "BoltzTraP2, band interpolation and Boltzmann transport, 4 runs (11 atoms): from 3 s (9 bands, 14 irreducible k-points) to 4 s (9 bands, 110 irreducible k-points) on 4 vCPUs (AMD EPYC), summing to 13 s.", "Together these used 56 vCPU-minutes."]}}